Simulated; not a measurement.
{"capacitor": "A film of polar (Pca2₁) Hf₀.₅Zr₀.₅O₂ (001), 8 cation planes thick, at the polar bulk's lattice, between B-ended TiB₂(0001) electrodes", "model": "It's a periodic stack at 0 K, which starts as one domain with abrupt, coherent interfaces, though the search may move their outermost anions. One slab of the electrode joins the film's top to the next image's bottom, which shorts the capacitor. The cell's area is 79.2 Å², each plane has 6 of the film's cations, and the electrodes are strained onto it. The alloy is one ordered arrangement, with the same composition in every layer, so its gap can differ from a random alloy's. Unless a change is named, the film starts stoichiometric, with each face ending in half of a plane of O, one for each outermost cation. Polarisation is counted from the cubic fluorite's, with every O kept between its two planes of cations.", "method": "Plane-wave PAW DFT in VASP 6.6.1 at 520 eV, with 2 irreducible k-points, Gaussian smearing of 0.15 eV and no spin. For each face the learned potential PET-MAD proposed structures, from a basin-hopping search of the registry and the outermost atoms' places, at one orientation of the electrode. Where it found several low ones, they were ranked by three DFT steps each, in a film of 6 cation planes whose middle was held as in the bulk. The whole stack's atoms and its third cell vector were then relaxed in r²SCAN+rVV10, with PET-MAD proposing the steps. Every other method is a single point on that structure. A barrier is the distance from the Fermi level to the film's band edge, extrapolated to its outermost cations along the straight line of the electrostatic potential at its middle's atoms, whose slope is the field. In a polar (001) fluorite that line is fitted with a tail from each face, which falls to 31% a plane, so its field is the one that the middle would have without the faces' distortions. r²SCAN+rVV10's edges are those of a crystal that repeats the film's middle, on a Γ-centred mesh and without spin–orbit coupling. Each other method's edges are those, moved by its difference from r²SCAN+rVV10 in the bulk. r²SCAN+rVV10, PBEsol, LDA and RPBE, whose gaps are too small, are each self-consistent in the whole stack, as is TASK, whose gap is wider. The values with HSE06's edges keep r²SCAN+rVV10's potential and Fermi level in the stack. The polarisation is the Berry phase of the crystal that repeats the middle, and the displacement field adds the electrons' response to the film's field, by PBEsol's optical permittivity. A layer's offset is null where it lacks a fifth or more of the bulk's anions. A contact is a pair within 1.2 times the sum of its covalent radii, and isn't a bond where anions lie between two metals.", "known_errors": "These ideal interfaces miss our marks against measured ones, which are rough, oxidised and full of defects. Our 52 barriers with HSE06's edges are a mean of 0.6 eV (28%) off, counting three that we couldn't calculate as wholly wrong, and their changes between electrodes 0.47 eV (94%), with 71% of signs right. In GaN the Fermi level always came out too near the valence band, by up to 1.2 eV. In our own tests, HSE06 in the whole stack differed from its edges alone by a mean of 0.15 eV, and by up to 0.7 (25%). An electrode twice as thick moved two stacks' barriers by up to 0.07 eV (3%), and Quantum ESPRESSO matched VASP's PBEsol barriers to a mean of 0.01 eV (under 1%). The barriers' changes on switching also miss our mark. Eight are a mean of 0.7 eV (130%) from measured ones, which is worse than guessing no change. SrRuO₃'s screening length on BaTiO₃ is 2.1 and 3.4 times two measured ones. An electrode twice as thick moved two stacks' changes by 0.05 eV (14 and 10%). Faces of nearly the same energy can have very different barriers, and the search can miss a lower one. Between HfO₂, Hf₀.₅Zr₀.₅O₂ and ZrO₂ on one electrode, beyond the usual shift between those films, 30% of the barriers differed by over 0.25 eV (14% of their mean), and the worst by 2.5 eV, which can reverse the change on switching. So such a difference may come from the face that was found, and not from the film or electrode.", "numerical_checks": "The relaxation took 10 DFT points, and left a largest force of 0.026 eV/Å. A single point with spin ended with no moment over 0.05 µB. A finer k-mesh moves PBEsol's barriers by up to 0.013 eV (0.3% of its gap), and the voltage across the film from 0.964 to 0.979 V (by 2%).", "the_film's_bulk": {"lattice": "stress-free", "atoms_in_its_cell": 12, "that_cell's_r²SCAN+rVV10_edges_A": [5.245, 5.035, 5.057], "angles_deg": [90.0, 90.0, 90.0], "gaps_eV": {"r²SCAN+rVV10": 4.59, "PBEsol": 4.03, "LDA": 3.97, "RPBE": 4.14, "TASK": 5.33, "HSE06": 5.75}, "the_polar_phase's_r²SCAN+rVV10_polarisation_across_the_film_uC_per_cm2": 54.7, "its_PBEsol_optical_permittivity": 5.22}, "the_electrodes": {"crystal": "AlB₂-type TiB₂", "face": "B-ended TiB₂(0001)", "r²SCAN+rVV10_bulk_a_b_c_A": [3.023, 3.023, 3.215], "principal_strains_to_fit_the_film_percent": [0.2, -0.1], "atomic_planes": 7, "atoms_in_its_first_plane": {"B": 20}}, "on_switching": {"about": "The downward state is the upward one inverted. Each polarity has its own lowest interfaces, so these include any change in their bonding or registry, which a real electrode may not follow. The effective screening length is ε₀ times the barrier's change over the displacement field's, and is negative where that bonding outweighs the imperfect screening."}, "polarised_upwards": {"outcome": "It stays polar, with 120% of the bulk's polarisation across its middle.", "between_the_outermost_cation_planes_A": 17.51, "barriers_at_the_bottom_and_top_eV": {"HSE06's edges on r²SCAN+rVV10's line-up": {"for_electrons": [2.42, 3.43], "for_holes": [3.41, 2.4]}, "r²SCAN+rVV10": {"for_electrons": [1.99, 3.01], "for_holes": [2.67, 1.66]}, "PBEsol": {"for_electrons": [1.73, 2.7], "for_holes": [2.37, 1.4]}, "LDA": {"for_electrons": [1.69, 2.64], "for_holes": [2.35, 1.41]}, "RPBE": {"for_electrons": [1.81, 2.79], "for_holes": [2.4, 1.42]}, "TASK": {"for_electrons": [2.36, 3.47], "for_holes": [3.04, 1.93]}, "PBEsol_on_a_finer_k-mesh": {"for_electrons": [1.72, 2.7], "for_holes": [2.38, 1.4]}}, "r²SCAN+rVV10_in_the_middle": {"upward_polarisation_of_its_structure_at_no_field_uC_per_cm2": 65.8, "upward_displacement_field_uC_per_cm2": 68.4, "strain_across_the_film_percent": -0.8}, "r²SCAN+rVV10_cation_planes_from_the_bottom": {"height_A": [0.0, 2.51, 5.04, 7.56, 10.07, 12.57, 15.02, 17.51], "cations'_offset_above_their_layer's_anions_A": [null, 0.33, 0.34, 0.35, 0.35, 0.36, 0.35, null], "that_offset_in_the_bulk_A": [0.29, 0.29, 0.29, 0.29, 0.29, 0.29, 0.29, 0.29], "states_at_the_Fermi_level_per_eV_and_cation": [0.045, 0.0018, 0.00012, 9.3e-06, 2e-05, 0.00023, 0.0026, 0.061], "nearest_phase_of_each_pair_of_neighbouring_layers": ["polar upwards", "polar upwards", "polar upwards", "polar upwards", "polar upwards", "polar upwards", "polar upwards, but distorted"], "cations'_mean_Bader_charge_e": [2.57, 2.66, 2.67, 2.67, 2.67, 2.67, 2.67, 2.48]}, "r²SCAN+rVV10_interfaces": {"bottom": {"outermost_cations_to_the_electrode's_first_plane_A": 2.58, "that_plane's_buckling_A": 0.29, "outermost_non-metals'_heights_beyond_those_cations_A": {"O": [1.06, 1.08, 1.29, 1.31, 1.37, 1.4]}, "contacts_from_the_film_to_the_electrode": [{"pair": "O–B", "per_nm2": 12.6, "shortest_and_mean_A": [1.47, 1.51]}, {"pair": "Zr–B", "per_nm2": 7.6, "shortest_and_mean_A": [2.62, 2.79]}, {"pair": "Hf–B", "per_nm2": 12.6, "shortest_and_mean_A": [2.67, 2.94]}], "Bader_charge_of_the_electrode's_nearer_half_e_per_nm2": 4.42, "outermost_non-metals'_mean_Bader_charges_e": {"O": -1.49}, "search": "PET-MAD relaxed 192 structures, and DFT tried 4. In J/m² over the chosen one they had 0.00, 0.27, 0.21, 0.20 in r²SCAN+rVV10, roughly, and 0.00, 0.01, 0.01, 0.03 on PET-MAD."}, "top": {"outermost_cations_to_the_electrode's_first_plane_A": 2.19, "that_plane's_buckling_A": 0.42, "outermost_non-metals'_heights_beyond_those_cations_A": {"O": [-0.56, -0.52, 0.42, 0.44, 0.53, 0.54]}, "contacts_from_the_film_to_the_electrode": [{"pair": "O–B", "per_nm2": 5.0, "shortest_and_mean_A": [1.5, 1.52]}, {"pair": "Hf–B", "per_nm2": 16.4, "shortest_and_mean_A": [2.5, 2.73]}, {"pair": "Zr–B", "per_nm2": 16.4, "shortest_and_mean_A": [2.51, 2.69]}, {"pair": "Zr–Ti", "per_nm2": 2.5, "shortest_and_mean_A": [3.58, 3.66]}, {"pair": "Hf–Ti", "per_nm2": 2.5, "shortest_and_mean_A": [3.77, 3.79]}], "the_film_is_reconstructed_here": "Its atoms under the outermost cations lie up to 1.1 Å from the bulk's sites.", "Bader_charge_of_the_electrode's_nearer_half_e_per_nm2": -1.38, "outermost_non-metals'_mean_Bader_charges_e": {"O": -1.37}, "search": "PET-MAD relaxed 192 structures, and DFT tried 4. In J/m² over the chosen one they had 0.00, 0.00, 0.03, 0.22 in r²SCAN+rVV10, roughly, and 0.00, 0.02, 0.03, 0.10 on PET-MAD."}}, "r²SCAN+rVV10_structure": {"formula": "O96Hf24Zr24B80Ti30", "cell_A": [[5.245, 0.0, 0.0], [0.005, 15.105, 0.0], [-2.066, 6.857, 31.841]], "only_these_atoms_are_printed": "those from 0.7 Å inside the outermost cations' planes to 3.7 Å outside"}}, "run_times": ["r²SCAN+rVV10 relaxation of the film's bulk crystal in VASP (12 atoms): 974 s on 32 vCPUs (AMD EPYC).", "r²SCAN+rVV10, PBEsol, LDA, RPBE, TASK band edges of the film's bulk crystal in VASP (12 atoms): 110 s on 32 vCPUs (AMD EPYC).", "HSE06 band edges of the film's bulk crystal in VASP (12 atoms): 2,856 s on 32 vCPUs (AMD EPYC).", "r²SCAN+rVV10 Berry phases and PBEsol optical permittivity of the film's bulk crystal in VASP (12 atoms): 1,084 s on 32 vCPUs (AMD EPYC).", "r²SCAN+rVV10 relaxation of an electrode's bulk crystal in VASP (3 atoms): 195 s on 16 vCPUs (AMD EPYC).", "search for an interface's structure with the learned potential PET-MAD, 2 runs (182 atoms): 930 to 985 s each on 32 vCPUs (AMD EPYC, Intel Xeon).", "first relaxation of a capacitor with the learned potential PET-MAD, 8 runs (218 to 254 atoms): 22 to 31 s each on 8 vCPUs (AMD EPYC).", "r²SCAN+rVV10 relaxation of a capacitor in VASP, with steps from PET-MAD, 9 runs (218 to 254 atoms): 2,917 to 16,237 s each on 32 vCPUs (AMD EPYC, Intel Xeon).", "r²SCAN+rVV10 single point of a capacitor in VASP, with Bader charges by critic2 (254 atoms): 3,798 s on 32 vCPUs (AMD EPYC).", "PBEsol, LDA, RPBE single points of a capacitor in VASP (254 atoms): 3,998 s on 32 vCPUs (Intel Xeon).", "PBEsol single point of a capacitor in VASP (254 atoms): 3,925 s on 32 vCPUs (AMD EPYC).", "r²SCAN+rVV10 single point of a capacitor with spin in VASP (254 atoms): 6,581 s on 32 vCPUs (AMD EPYC).", "TASK single point of a capacitor in VASP (254 atoms): 3,322 s on 32 vCPUs (Intel Xeon).", "r²SCAN+rVV10 band edges and Berry phase of a crystal that repeats the film's middle in VASP (12 atoms): 101 s on 32 vCPUs (AMD EPYC)."]}